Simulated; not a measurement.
{"formula": "Au3GeP7", "space_group": "P2_1/m", "property": "Seebeck coefficient against doping and temperature", "of": {"carriers": "holes"}, "method": {"name": "Boltzmann equation at a constant relaxation time, on r²SCAN's bands with spin–orbit coupling", "program": "The DFT code and BoltzTraP2 26.3.1", "known_error": "In our tests on six undoped semimetals at 300 K, it had the wrong sign in four, and missed the measured coefficients by 9 to 177 μV/K. In later tests with the DFT code on ScAs and WSi₂, whose bands overlap by over 1 eV, it had the right signs, and missed their small coefficients by up to 7 μV/K. Our only test on a doped crystal whose bands overlap by over 0.1 eV in r²SCAN was Cu₃SbSe₄, which is really a semiconductor, and there it missed measured coefficients by up to 340 μV/K. Our checks add no k-points between the lines that a note describes, so a value can occasionally be off by several times what they show, above all where many bands cross near an edge, as in a supercell."}, "notes": ["Each mass is that of one parabolic band with as many holes and the same conductivity or Seebeck coefficient. Those are of the holes alone, and count the undoped crystal's own among them.", "The values without an axis are for grains of all orientations side by side. In so low a symmetry the axes are the conductivity's principal ones, which are found anew at each doping and temperature.", "While one sign of carrier conducts, the coefficient depends on how the relaxation time changes with energy, and not on its length. The second set of values has scattering in proportion to the density of states, which in doped crystals missed measurements by more, nearly always falling short, and sometimes had the wrong sign. Among undoped semimetals it had the measured sign in CoSi, NbP, NbAs, TaAs and ScAs, but on r²SCAN's bands not in Fe₂VAl.", "Doping only moves the Fermi level in the static crystal's bands, which is crude at 10²¹ per cm³. Phonon drag and polarons are left out, and whether the crystal can be so doped or so heated isn't calculated."], "caution": "Some of these results are doubtful; see the notes after them.", "structure": {"cell": {"a": 6.237, "b": 10.892, "c": 6.345, "beta": 108.16}, "sites": [["Au", "2e", 0.0674, 0.25, 0.3053], ["Au", "4f", 0.3122, 0.6064, 0.6904], ["Ge", "2e", 0.6956, 0.25, 0.9557], ["P", "2e", 0.2861, 0.25, 0.7163], ["P", "4f", 0.1686, 0.0794, 0.831], ["P", "4f", 0.2014, 0.5962, 0.2854], ["P", "4f", 0.283, 0.0884, 0.1944]], "relaxed_in": "r²SCAN", "starting_structure": "a guess, made by putting other elements into another crystal's structure, and relaxing or resizing it with learned potentials"}, "values": {"net_doping_per_cm3": [1e+18, 1e+19, 1e+20, 1e+21], "seebeck_coefficient_microvolt_per_K": {"300 K": [10, 11, 17, 25], "600 K": [8, 10, 19, 44], "900 K": [4, 5, 15, 53]}, "seebeck_coefficient_with_scattering_by_density_of_states_microvolt_per_K": {"300 K": [-16, -15, -6, 20], "600 K": [-21, -21, -13, 27], "900 K": [-19, -18, -13, 23]}, "seebeck_coefficient_by_axis_microvolt_per_K": {"best conducting": {"300 K": [47, 48, 50, 24], "600 K": [66, 66, 70, 43], "900 K": [73, 73, 77, 55]}, "second": {"300 K": [-37, -37, -37, 35], "600 K": [-66, -66, -65, 64], "900 K": [-85, -85, -84, 82]}, "third": {"300 K": [30, 31, 34, 6], "600 K": [38, 39, 49, 3], "900 K": [37, 38, 50, -8]}}, "conductivity_over_relaxation_time_1e18_per_ohm_m_s": {"300 K": [23, 23, 24, 43], "600 K": [26, 26, 26, 43], "900 K": [30, 30, 30, 44]}, "conductivity_over_relaxation_time_by_axis_1e18_per_ohm_m_s": {"best conducting": {"300 K": [29, 30, 35, 86], "600 K": [34, 34, 38, 84], "900 K": [38, 39, 42, 80]}, "second": {"300 K": [28, 27, 25, 30], "600 K": [31, 30, 27, 31], "900 K": [35, 35, 32, 33]}, "third": {"300 K": [11, 11, 12, 13], "600 K": [13, 13, 14, 15], "900 K": [15, 15, 16, 19]}}, "undoped_seebeck_coefficient_microvolt_per_K": {"300 K": 10, "600 K": 8, "900 K": 4}, "undoped_seebeck_coefficient_with_scattering_by_density_of_states_microvolt_per_K": {"300 K": -16, "600 K": -22, "900 K": -19}, "undoped_seebeck_coefficient_by_axis_microvolt_per_K": {"best conducting": {"300 K": 47, "600 K": 65, "900 K": 73}, "second": {"300 K": -37, "600 K": -66, "900 K": -85}, "third": {"300 K": 30, "600 K": 37, "900 K": 37}}, "undoped_conductivity_over_relaxation_time_1e18_per_ohm_m_s": {"300 K": 23, "600 K": 26, "900 K": 30}, "undoped_conductivity_over_relaxation_time_by_axis_1e18_per_ohm_m_s": {"best conducting": {"300 K": 29, "600 K": 34, "900 K": 38}, "second": {"300 K": 28, "600 K": 31, "900 K": 35}, "third": {"300 K": 11, "600 K": 13, "900 K": 15}}, "undoped_carriers_of_each_sign_per_cm3": {"300 K": 1.8e+20, "600 K": 2.2e+20, "900 K": 2.8e+20}, "fermi_level_below_the_valence_band_top_eV": {"300 K": [0.12, 0.13, 0.15, 0.32], "600 K": [0.12, 0.12, 0.14, 0.32], "900 K": [0.11, 0.11, 0.13, 0.31]}, "conductivity_mass_in_electron_masses": {"300 K": [0.52, 0.52, 0.55, 0.67], "600 K": [0.57, 0.57, 0.58, 0.7], "900 K": [0.62, 0.62, 0.63, 0.74]}, "seebeck_mass_in_electron_masses": {"300 K": [1.0, 1.0, 1.1, 1.0], "600 K": [1.0, 1.0, 1.1, 0.98], "900 K": [1.0, 1.0, 1.0, 0.93]}, "highest_power_factor_over_relaxation_time_1e10_W_per_m_K2_s": {"300 K": 2.7, "600 K": 8.3, "900 K": 12}, "doping_at_that_power_factor_per_cm3": {"300 K": 1e+21, "600 K": 1e+21, "900 K": 1e+21}, "seebeck_coefficient_at_that_power_factor_microvolt_per_K": {"300 K": 25, "600 K": 44, "900 K": 53}, "overlap_of_these_bands_eV": 0.32}, "ground_state": {"method": "r²SCAN", "program": "dft", "energy_above_hull_meV_per_atom": 23, "magnetic_order": "none"}, "notes_on_the_results": {"notes": ["The undoped crystal's own electrons and holes change the coefficient by 10 μV/K or more up to 10²⁰ per cm³ at 300 K, up to 10²¹ at 600 K and up to 10²¹ at 900 K, and the second set's often at heavier doping and lower temperature too. Those values hang on the overlap, and on giving electrons and holes the same relaxation time. r²SCAN can close a real gap.", "The bands have an overlap of 0.32 eV, against an overlap of 0.37 eV without spin–orbit coupling. A narrow gap or an overlap can change much with the method, and these results with it.", "Within 0.3 eV of their top, the valence bands have maxima at a point near k = (0.52, 0, −0.38) (2 valleys). Here k is in the reciprocal axes of the conventional cell. Valleys with a barrier of under 15 meV between them count as one. Where two bands cross, the interpolation can make the crossing look like a valley.", "The sums count the calculated bands' states within 1.2 eV of the band edges, with BoltzTraP2's limit on the Fermi function's argument (fd._FD_XMAX) set to 60. For the second set, our script finds the mean squared velocity at each energy in bins of 0.005 meV, on up to eight randomly shifted k-meshes.", "BoltzTraP2 interpolated the bands from 1,578 k-points that symmetry leaves distinct, and misses further points near the edges by about 3 meV. The crystal's lattice planes lie up to 10.9 Å apart, so each k-point near a band edge was put on a line of 12 across the zone, at right angles to those planes. As a check, the sums were repeated with lines of half as many, and with a Fourier series that is smoother from one line to the next, and on a coarser mesh of the interpolated bands, each time with other random shifts. That changes the given tables of Seebeck coefficients and conductivities by 1% or less, with a coefficient's size taken as at least 86 μV/K and at most 500.", "If the real crystal has a gap, even HSE06 may leave it too narrow or closed, since the structure was relaxed without one, which can move the bonds that set it.", "The undoped values hang on the overlap, and the coefficient above all on the assumption that electrons and holes have the same relaxation time. At 300, 600 and 900 K the two sets disagree even in its sign, so the bands alone don't settle it.", "The highest power factor is sought among the dopings of 10¹⁷ to 10²¹ per cm³ that give the coefficient the carriers' own sign, and leave the Fermi level within 0.5 eV of the overlap. At 300, 600 and 900 K it is still rising at one of those limits. At 300, 600 and 900 K its coefficient is under 100 μV/K in size, so the carriers' own conduction of heat would leave a poor thermoelectric."]}, "run_times": {"this_property": ["r²SCAN+SOC single point with band energies, 6 runs (22 atoms, 144 k-points): from 92 s (bands at 38 k-points) to 3.4 min (bands at 117 k-points) on 16 vCPUs (Intel Xeon), summing to 13 min.", "r²SCAN+SOC single point with band energies, 5 runs (22 atoms, 144 k-points): from 3.2 min to 5.6 min (both of those: bands at 188 k-points) on 16 vCPUs (Intel Xeon), summing to 21 min.", "BoltzTraP2, band interpolation and Boltzmann transport, 4 runs (22 atoms, 12 bands): from 40 s to 93 s (both of those: 1,578 irreducible k-points) on 4 vCPUs (AMD EPYC), summing to 4.8 min.", "BoltzTraP2, band interpolation and search for valleys (22 atoms, 12 bands, 643 irreducible k-points): 17 s on 4 vCPUs (AMD EPYC).", "Together these used 9.5 vCPU-hours."]}}